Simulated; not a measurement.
{"formula": "Nd2Zr2O7", "space_group": "Fd-3m", "property": "relaxed structure and ground state", "method": {"name": "r²SCANh", "program": "our DFT code", "in_general": "The crystal is relaxed with density functional theory in our DFT code, a plane-wave PAW code, using r²SCANh, a hybrid of r²SCAN with a tenth of exact exchange, with spin. DFT starts from a learned potential's guess (PET-MAD or PET-OMat) where that lies near the starting structure, and from the starting structure too where the guess goes far. A few collinear magnetic orders are tried wherever a moment survives, and the relaxation keeps the starting symmetry unless such an order lowers it. All this is at 0 K, for perfectly ordered crystals, without zero-point energy, spin–orbit coupling, a Hubbard U or long-range dispersion forces. Here r²SCAN relaxes each crystal first and searches its magnetic orders. r²SCANh then relaxes it again on a coarser k-mesh, and its energy is corrected to the usual mesh by the change that r²SCAN shows between the two. That leaves an error of about 2 meV per atom in an insulator, and up to 20 in a metal. Where both functionals give a crystal no moments and a gap of over 0.15 eV, and r²SCAN shows that the coarser mesh displaces its structure, that is corrected in the same way.", "caveats": ["Holding 4f in the core can leave false steps in formation energy against La and Lu, which keep it in the valence. We haven't measured them in r²SCANh. A frozen 4f shell overstates the lanthanides' contraction. In our r²SCAN tests against measured cells, insulators' volumes were typically 2% too large with Pr or Nd and 1 to 2% too small with Dy to Tm, against 0.5% too large with Y, La or Lu.", "Our PAW files hold the 4f electrons of Nd in the core, as those of a trivalent ion, so its 4f moments and levels are left out unless a method treats that shell by name."]}, "notes": ["Nd is calculated as trivalent, with its 4f electrons held in the core, so their moment and levels are left out. Its PAW file is pslibrary's, regenerated by Quantum ESPRESSO 7.5's atomic code with an added f projector that was set by agreement with VASP.", "Holding 4f in the core can leave false steps in formation energy against La and Lu, which keep it in the valence. We haven't measured them in r²SCANh. A frozen 4f shell overstates the lanthanides' contraction. In our r²SCAN tests against measured cells, insulators' volumes were typically 2% too large with Pr or Nd and 1 to 2% too small with Dy to Tm, against 0.5% too large with Y, La or Lu."], "values": {"volume_Å3_per_atom": 13.89, "density_g_per_cm3": 6.34, "formation_energy_eV_per_atom": -3.787, "band_gap_eV": 4.98, "least_direct_gap_eV": 5.01, "magnetic_order_without_4f_moments": "none"}, "structure": {"origin_choice": 2, "cell": {"a": 10.691}, "sites": [["Nd", "16c", 0, 0, 0], ["Zr", "16d", 0.5, 0.5, 0.5], ["O", "8a", 0.125, 0.125, 0.125], ["O", "48f", 0.4158, 0.125, 0.125]], "relaxed_in": "r²SCANh", "starting_structure": "a measured one from the Crystallography Open Database", "before_relaxation": {"space_group": "Fd-3m", "origin_choice": 2, "cell": {"a": 10.684}, "sites": [["Nd", "16c", 0, 0, 0], ["Zr", "16d", 0.5, 0.5, 0.5], ["O", "8a", 0.125, 0.125, 0.125], ["O", "48f", 0.4154, 0.125, 0.125]]}}, "measured": ["Measured at an unlisted temperature: a = 10.684 Å (Physica Status Solidi, Sectio B: Basic Research 101, 765, 1980; COD 1530978). The relaxed volume is 0.2% larger. In the measured cell, the relaxed fractional coordinates put every atom within 0.01 Å of its measured place."], "notes_on_the_results": {"notes": ["Relaxed Nd₂Zr₂O₇: space group Fd-3m, 22 atoms in the primitive cell, 13.89 Å³ per atom, 6.34 g/cm³", "Neighbours: Nd has 8 O (2 at 2.31 and 6 at 2.59 Å). Zr has 6 O at 2.09 Å [ZrO₆ octahedron, angles 82 to 98°]. O1 has 4 Nd at 2.31 Å. O2 has 2 Zr at 2.09 Å (129° apart) and 2 Nd at 2.59 Å. The shortest Nd–Nd distance is 3.78 Å, Nd–Zr 3.78 Å and Zr–Zr 3.78 Å.", "Formation energy: −3.787 eV per atom, from double hcp Nd (space group P6_3/mmc), ω-Zr (space group P6/mmm; r²SCANh puts this form 13 meV per atom lower than hcp Zr) and O₂ molecules.", "Magnetism: no moments. Nd's 4f moment is left out, since its 4f electrons are held in the core.", "r²SCAN had relaxed the crystal to 13.96 Å³ per atom.", "Band gap (r²SCANh): 4.98 eV, indirect, from X to Γ. The least direct gap is 5.01 eV, at Γ. On this structure r²SCAN's gap is 4.13 eV, and its least direct gap is 4.15 eV."]}, "run_times": {"this_calculation": ["The learned potential PET-OMat, first guess at the structure, which DFT may not use (22 atoms): 9 s on 4 vCPUs (AMD EPYC).", "Our DFT code, r²SCAN single point, 4 runs (22 atoms): from 6 s to 15 s (both of those: 5×5×5 k-mesh) on 4 vCPUs, summing to 44 s.", "Our DFT code, r²SCAN relaxation (22 atoms, 3×3×3 k-mesh, 5 steps): 8 s on 4 vCPUs (Intel Xeon 6975P-C).", "Our DFT code, r²SCANh relaxation (22 atoms, 2×2×2 k-mesh, 4 steps): 74 s on 16 vCPUs (Intel Xeon).", "Our DFT code, r²SCAN single point with band energies, 2 runs (22 atoms, 3×3×3 k-mesh): 11 s (bands at 5 k-points) and 16 s (bands at 20 k-points) on 4 vCPUs (AMD EPYC).", "Our DFT code, r²SCANh single point (22 atoms, 16 k-points): 14 s on 16 vCPUs (Intel Xeon).", "Together these used 29 vCPU-minutes."]}}